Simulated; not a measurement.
{"formula": "Cu4AuAl", "space_group": "C2/m", "property": "relaxed structure and formation energy", "method": {"name": "r²SCAN", "program": "dft", "known_error": "On alloys and other crystals with few anions or none in our tests, it missed measured formation enthalpies by 0.05 eV per atom and volumes by 1.5% on average. Its competing phases and elements may have used any of our builds. Put on one zero, their energies agreed within 0.13 meV per atom in nine of ten, but about one magnetic run in fifty ended in another state."}, "notes": ["A learned potential took the relaxation's first steps, and DFT finished it. No distortion of lower symmetry was looked for, except any that an order of spins or orbitals brings, so the crystal may be unstable against one.", "The values with spin–orbit coupling rest on a further run, with no atom moved. All the others leave it out.", "The hull is built from a list of measured and predicted phases of these elements, in the same method. Most of those were relaxed by a learned potential and then loosely by DFT, which in a few left the potential's cell as it was.", "In our tests the cohesive energies of 22 transition metals missed by 0.4 eV per atom on average, and a compound carries its elements' errors in proportion.", "The states at the Fermi level are averaged over about 0.1 eV.", "A label such as Cu1 counts that element's sites, in the structure's order.", "The formation energy is relative to fcc Cu, fcc Au and fcc Al.", "Our list of phases has no other structure of this formula, so none was compared."], "values": {"formation_energy_eV_per_atom": -0.15, "energy_above_hull_meV_per_atom": 13, "cohesive_energy_eV_per_atom": 3.92, "band_gap_eV": 0.0, "states_at_fermi_level_per_eV_per_atom": 0.29, "unenhanced_sommerfeld_coefficient_mJ_per_K2_per_mol_of_atoms": 0.69, "density_g_per_cm3": 10.22, "volume_Å3_per_atom": 12.95, "magnetic_order": "none", "formation_energy_with_spin_orbit_eV_per_atom": -0.16, "band_gap_with_spin_orbit_eV": 0.0, "states_at_fermi_level_with_spin_orbit_per_eV_per_atom": 0.3, "dimensions_of_bonding": 3, "is_polar": false, "nearest_neighbours_Å": {"Cu–Cu": 2.53, "Cu–Al": 2.58, "Au–Al": 2.65}, "neighbours": {"Cu1": "7 Cu at 2.53 to 2.73 Å, 3 Al (1 at 2.58 and 2 at 2.65 Å) and 2 Au at 2.67 Å [cuboctahedron]", "Cu2": "7 Cu at 2.57 to 2.73 Å, 2 Al at 2.59 Å and 3 Au at 2.66 Å [cuboctahedron]", "Au": "2 Al at 2.65 Å and 10 Cu (6 at 2.66 and 4 at 2.67 Å) [cuboctahedron]", "Al": "10 Cu (2 at 2.58, 4 at 2.59 and 4 at 2.65 Å) and 2 Au at 2.65 Å [cuboctahedron]"}, "shortest_distances_of_other_pairs_Å": {"Au–Au": 3.7, "Al–Al": 3.7}, "lowest_mixture_of_other_formulas": [{"formula": "Cu2AuAl", "space_group": "Pmmn", "share_of_atoms": 0.444, "formation_energy_eV_per_atom": -0.245, "structure_is_by_analogy": true}, {"formula": "Cu5Al", "space_group": "P-62m", "share_of_atoms": 0.333, "formation_energy_eV_per_atom": -0.137, "structure_is_from": "Alexandria"}, {"formula": "Cu3Au", "space_group": "Pm-3m", "share_of_atoms": 0.222, "formation_energy_eV_per_atom": -0.041, "structure_is_from": "the Materials Project"}], "energy_above_that_mixture_meV_per_atom": 13}, "structure": {"cell": {"a": 8.393, "b": 3.696, "c": 5.298, "beta": 109.02}, "sites": [["Cu", "4i", 0.3256, 0, 0.6573], ["Cu", "4i", 0.3351, 0, 0.1775], ["Au", "2a", 0, 0, 0], ["Al", "2c", 0, 0, 0.5]], "relaxed_in": "r²SCAN", "before_relaxation": {"source": "a calculated one from the Alexandria database", "space_group": "C2/m", "cell": {"a": 8.45, "b": 3.818, "c": 5.277, "beta": 108.68}, "sites": [["Cu", "4i", 0.3248, 0, 0.659], ["Cu", "4i", 0.3371, 0, 0.178], ["Au", "2a", 0, 0, 0], ["Al", "2c", 0, 0, 0.5]]}}, "notes_on_the_results": {"notes": ["The relaxed crystal is itself among the listed phases, one from Alexandria.", "No lower state came from starting with parallel spins."]}, "run_times": {"relaxation_and_ground_state": ["The learned potential PET-MAD, first guess at the structure, which DFT may not use (6 atoms): 15 s on 4 vCPUs (Intel Xeon).", "r²SCAN single point, 5 runs (6 atoms): from 8 s (120 k-points, spin-polarised) to 32 s (1,280 k-points) on 4 vCPUs (AMD EPYC), summing to 87 s.", "r²SCAN relaxation, 2 runs (6 atoms): 11 s (480 k-points, 7 steps) and 16 s (1,280 k-points, 5 steps) on 16 vCPUs (AMD EPYC).", "r²SCAN single point with band energies (6 atoms, 576 k-points, bands at 761 k-points): 10 s on 16 vCPUs (AMD EPYC).", "r²SCAN single point with density of states (6 atoms, 288 k-points, 2,304-point k-mesh for the density of states): 12 s on 16 vCPUs (Intel Xeon).", "r²SCAN+SOC single point with density of states (6 atoms, 288 k-points, 2,304-point k-mesh for the density of states): 45 s on 16 vCPUs (Intel Xeon).", "Together these used 32 vCPU-minutes."]}}